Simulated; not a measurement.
{"formula": "Ba6IrTe2I3", "space_group": "C2/m", "property": "relaxed structure and formation energy", "method": {"name": "r²SCAN+rVV10", "program": "our DFT code"}, "notes": ["A learned potential took the relaxation's first steps, and DFT finished it. No distortion of lower symmetry was looked for, except any that an order of spins or orbitals brings, so the crystal may be unstable against one.", "In our tests the cohesive energies of 22 transition metals missed by 0.4 eV per atom on average, and a compound carries its elements' errors in proportion.", "A label such as Ba1 counts that element's sites, in the structure's order.", "The formation energy is relative to bcc Ba, fcc Ir, trigonal Te and solid I₂.", "Our list of phases has no other structure of this formula, so none was compared."], "caution": "Some of these results are doubtful; see the notes after them.", "structure": {"cell": {"a": 8.559, "b": 14.597, "c": 8.564, "beta": 109.3}, "sites": [["Ba", "4i", 0.2294, 0, 0.7744], ["Ba", "8j", 0.2175, 0.147, 0.2101], ["Ir", "2a", 0, 0, 0], ["Te", "4g", 0, 0.334, 0], ["I", "2d", 0, 0.5, 0.5], ["I", "4h", 0, 0.1828, 0.5]], "relaxed_in": "r²SCAN+rVV10", "before_relaxation": {"source": "a calculated one from the Alexandria database", "space_group": "C2/m", "cell": {"a": 8.623, "b": 14.853, "c": 8.809, "beta": 109.13}, "sites": [["Ba", "4i", 0.2281, 0, 0.7851], ["Ba", "8j", 0.2188, 0.1493, 0.2088], ["Ir", "2a", 0, 0, 0], ["Te", "4g", 0, 0.3344, 0], ["I", "2d", 0, 0.5, 0.5], ["I", "4h", 0, 0.1762, 0.5]]}}, "values": {"formation_energy_eV_per_atom": -1.576, "energy_above_hull_meV_per_atom": 4, "cohesive_energy_eV_per_atom": 4.1, "band_gap_eV": 0.0, "states_at_fermi_level_per_eV_per_atom": 0.43, "unenhanced_sommerfeld_coefficient_mJ_per_K2_per_mol_of_atoms": 1.02, "density_g_per_cm3": 5.43, "volume_Å3_per_atom": 42.08, "magnetic_order": "antiferromagnetic", "kind_of_order_is_decided_in_this_method": true, "net_moment_μB_per_formula_unit": 0.0, "formation_energy_with_spin_orbit_eV_per_atom": -1.562, "band_gap_with_spin_orbit_eV": 0.0, "states_at_fermi_level_with_spin_orbit_per_eV_per_atom": 0.31, "dimensions_of_bonding": 3, "is_polar": false, "nearest_neighbours_Å": {"Ba–Ir": 3.02, "Ba–Te": 3.46, "Ba–I": 3.56}, "neighbours": {"Ba1": "1 Ir at 3.18 Å, 2 Te at 3.47 Å and 3 I (2 at 3.67 and 1 at 3.81 Å)", "Ba2": "1 Ir at 3.02 Å, 2 Te at 3.46 and 3.47 Å and 3 I (1 at 3.56, 1 at 3.60 and 1 at 3.77 Å)", "Ir": "6 Ba (4 at 3.02 and 2 at 3.18 Å) [octahedron]", "Te": "6 Ba (2 at 3.46 and 4 at 3.47 Å)", "I1": "6 Ba (4 at 3.56 and 2 at 3.81 Å)", "I2": "6 Ba (2 at 3.60, 2 at 3.67 and 2 at 3.77 Å)"}, "lowest_mixture_of_other_formulas": [{"formula": "Ba4IrI3", "space_group": "P2/c", "share_of_atoms": 0.4, "formation_energy_eV_per_atom": -1.3, "structure_is_from": "Alexandria"}, {"formula": "Ba6Te5I", "space_group": "C2/m", "share_of_atoms": 0.4, "formation_energy_eV_per_atom": -2.051, "structure_is_from": "Alexandria"}, {"formula": "Ba3IrI2", "space_group": "C2/m", "share_of_atoms": 0.2, "formation_energy_eV_per_atom": -1.195, "structure_is_by_analogy": true}], "energy_above_that_mixture_meV_per_atom": 4}, "notes_on_the_results": {"notes": ["The values with spin–orbit coupling rest on a further run, with no atom moved and the spins started along c. All the others leave it out. In our tests on six compounds, our DFT code and VASP differed by 0.01 eV per atom on average in the coupling's effect on the formation energy. The coupling's change in the states at the Fermi level is only rough, above all near a band's edge, since its tetrahedra aren't corrected for the bands' curvature.", "The hull is built from a list of measured and predicted phases of these elements, in the same method. Most of those were relaxed by a learned potential and then loosely by DFT, which in a few left the potential's cell as it was. Unlike the crystal, the competing phases and elements weren't searched for opposed orders of spins that no one atom holds, which could lower some of them.", "The states at the Fermi level are averaged over about 0.1 eV. Its bands overlap so little that this average may be what gives it most of them, so they and the Sommerfeld coefficient are only rough.", "Through its 2 Te and 3 I, each Ba shares edges with 8 Ba, and corners with 9 Ba (Ba–Te/I–Ba 74 to 180°). That count leaves out Ir.", "Each spin is spread over several atoms or lies between them. The spin density's absolute value adds up to 2.08 μB per formula unit, and the moments within atomic spheres, without their signs, to 0.53. The state that counts as parallel spins has a net moment of 2.00 μB per formula unit. DFT often gives a metal weak moments that the real one lacks, so this one's may not be real.", "Any gap is under 0.05 eV, as the valence and conduction bands touch or nearly do.", "With spin–orbit coupling any gap is at most 0.05 eV."], "on_the_method": {"known_error": "On compounds with a large volume per atom in our tests, it missed measured formation enthalpies by 0.06 eV per atom and volumes by 1.7% on average. Its competing phases and elements may have used any of our builds. Put on one zero, their energies agreed within 0.13 meV per atom in nine of ten, but about one magnetic run in fifty ended in another state."}}, "run_times": {"relaxation_and_ground_state": ["The learned potential PET-MAD, first guess at the structure, which DFT may not use (12 atoms): 15 s on 4 vCPUs (AMD EPYC).", "Our DFT code, r²SCAN+rVV10 single point (12 atoms, 3×3×3 k-mesh, spin-polarised): 56 s on 4 vCPUs (Intel Xeon).", "Our DFT code, r²SCAN+rVV10 single point, 7 runs (light settings): from 9 s (12 atoms, 64 k-points) to 2.1 min (24 atoms, 32 k-points, spin-polarised) on 16 vCPUs, summing to 5.1 min.", "Our DFT code, r²SCAN+rVV10 relaxation, 4 runs (12 atoms): from 24 s (84 k-points, 7 steps) to 2.0 min (84 k-points, spin-polarised, 10 steps) on 16 vCPUs (Intel Xeon), summing to 4.0 min.", "Our DFT code, r²SCAN+rVV10 single point, 25 runs (spin-polarised, light settings): from 24 s (12 atoms, 36 k-points) to 7.6 min (24 atoms, 24 k-points) on 4 vCPUs (Intel Xeon), summing to 64 min.", "Our DFT code, r²SCAN+rVV10 single point, 8 runs (24 atoms, spin-polarised): from 59 s to 4.6 min (both of those: 96 k-points) on 16 vCPUs (Intel Xeon), summing to 18 min.", "Our DFT code, r²SCAN+rVV10 relaxation (24 atoms, 96 k-points, spin-polarised, 4 steps): 4.1 min on 16 vCPUs (Intel Xeon).", "Our DFT code, r²SCAN+rVV10 single point with band energies (24 atoms, 96 k-points, bands at 93 k-points, spin-polarised): 6.8 min on 16 vCPUs (Intel Xeon).", "Our DFT code, r²SCAN+rVV10 single point with density of states (24 atoms, 24 k-points, 192-point k-mesh for the density of states, spin-polarised): 3.5 min on 16 vCPUs (Intel Xeon).", "Our DFT code, r²SCAN+rVV10+SOC single point with density of states (24 atoms, 24 k-points, 192-point k-mesh for the density of states): 57 min on 16 vCPUs (Intel Xeon).", "Our DFT code, r²SCAN+rVV10+SOC single point with band energies (24 atoms, 24 k-points, bands at 13 k-points): 24 min on 16 vCPUs (Intel Xeon).", "Together these used 37 vCPU-hours."]}}